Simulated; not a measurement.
{"formula": "Ag2PdP2O7", "space_group": "C2/c", "property": "Seebeck coefficient against doping and temperature", "of": {"carriers": "electrons"}, "method": {"name": "Boltzmann equation at a constant relaxation time, on r²SCAN's bands with spin–orbit coupling", "program": "The DFT code and BoltzTraP2 26.3.1", "known_error": "In our only tests with gaps over 1 eV in r²SCAN, on three oxides and TiCoSb, whose gaps reach 2.2 eV, it fell short of all 14 measured coefficients, typically by a third."}, "notes": ["BoltzTraP2 interpolated the bands from 153 k-points that symmetry leaves distinct, and misses further points near the edges by about 1 meV.", "Each mass is that of one parabolic band with as many electrons and the same conductivity or Seebeck coefficient.", "The values without an axis are for grains of all orientations side by side. In so low a symmetry the axes are the conductivity's principal ones, which are found anew at each doping and temperature.", "While one sign of carrier conducts, the coefficient depends on how the relaxation time changes with energy, and not on its length. The second set of values has scattering in proportion to the density of states, which in doped crystals missed measurements by more, nearly always falling short, and sometimes had the wrong sign.", "The highest power factor is sought among the dopings of 10¹⁷ to 10²¹ per cm³ that give the coefficient the carriers' own sign, and leave the Fermi level within 0.5 eV of the gap.", "Doping only moves the Fermi level in the static crystal's bands, which is crude at 10²¹ per cm³. Phonon drag and polarons are left out, and whether the crystal can be so doped or so heated isn't calculated.", "The remaining notes are on the crystal's structure and ground state.", "r²SCAN puts Cu's and Ag's filled d levels too high, so such a compound's gap is typically 0.8 to 1.5 eV too narrow, and can close."], "values": {"net_doping_per_cm3": [1e+18, 1e+19, 1e+20, 1e+21], "seebeck_coefficient_microvolt_per_K": {"300 K": [-652, -454, -258, -86], "600 K": [-719, -520, -322, -128], "900 K": [-742, -547, -348, -147]}, "seebeck_coefficient_with_scattering_by_density_of_states_microvolt_per_K": {"300 K": [-616, -418, -224, -58], "600 K": [-691, -493, -296, -111], "900 K": [-725, -529, -331, -135]}, "seebeck_coefficient_by_axis_microvolt_per_K": {"best conducting": {"300 K": [-660, -462, -265, -92], "600 K": [-726, -528, -330, -135], "900 K": [-750, -554, -355, -154]}, "second": {"300 K": [-636, -437, -240, -60], "600 K": [-692, -494, -296, -98], "900 K": [-715, -519, -320, -117]}, "third": {"300 K": [-644, -446, -252, -113], "600 K": [-732, -534, -337, -146], "900 K": [-745, -557, -358, -155]}}, "conductivity_over_relaxation_time_1e18_per_ohm_m_s": {"300 K": [0.012, 0.12, 1.1, 9.5], "600 K": [0.0094, 0.094, 0.93, 8.1], "900 K": [0.0078, 0.078, 0.77, 6.8]}, "conductivity_over_relaxation_time_by_axis_1e18_per_ohm_m_s": {"best conducting": {"300 K": [0.023, 0.23, 2.3, 20], "600 K": [0.02, 0.2, 2.0, 18], "900 K": [0.017, 0.17, 1.7, 15]}, "second": {"300 K": [0.0097, 0.097, 0.94, 6.4], "600 K": [0.0066, 0.066, 0.64, 4.8], "900 K": [0.0048, 0.048, 0.47, 3.7]}, "third": {"300 K": [0.002, 0.019, 0.19, 1.6], "600 K": [0.0016, 0.016, 0.16, 1.5], "900 K": [0.0014, 0.014, 0.14, 1.3]}}, "undoped_seebeck_coefficient_microvolt_per_K": {"900 K": -342}, "undoped_seebeck_coefficient_with_scattering_by_density_of_states_microvolt_per_K": {"900 K": -422}, "undoped_seebeck_coefficient_by_axis_microvolt_per_K": {"best conducting": {"900 K": -429}, "second": {"900 K": -373}, "third": {"900 K": 245}}, "undoped_conductivity_over_relaxation_time_1e18_per_ohm_m_s": {"900 K": 0.00063}, "undoped_conductivity_over_relaxation_time_by_axis_1e18_per_ohm_m_s": {"best conducting": {"900 K": 0.0013}, "second": {"900 K": 0.00037}, "third": {"900 K": 0.00021}}, "undoped_carriers_of_each_sign_per_cm3": {"900 K": 5.5e+16}, "fermi_level_above_the_conduction_band_bottom_eV": {"300 K": [-0.14, -0.08, -0.01, 0.08], "600 K": [-0.33, -0.21, -0.09, 0.06], "900 K": [-0.53, -0.36, -0.17, 0.03]}, "conductivity_mass_in_electron_masses": {"300 K": [2.4, 2.4, 2.5, 3.0], "600 K": [3.0, 3.0, 3.0, 3.5], "900 K": [3.6, 3.6, 3.7, 4.2]}, "seebeck_mass_in_electron_masses": {"300 K": [3.4, 3.4, 3.4, 3.0], "600 K": [2.9, 2.9, 2.8, 2.5], "900 K": [2.3, 2.3, 2.3, 2.0]}, "highest_power_factor_over_relaxation_time_1e10_W_per_m_K2_s": {"300 K": 9.3, "600 K": 15, "900 K": 16}, "doping_at_that_power_factor_per_cm3": {"300 K": 3e+20, "600 K": 5e+20, "900 K": 6e+20}, "seebeck_coefficient_at_that_power_factor_microvolt_per_K": {"300 K": -167, "600 K": -182, "900 K": -192}, "gap_of_these_bands_eV": 1.54}, "structure": {"cell": {"a": 16.272, "b": 5.554, "c": 8.56, "beta": 120.67}, "sites": [["Ag", "8f", 0.2435, 0.2056, 0.291], ["Pd", "4a", 0, 0, 0], ["P", "8f", 0.1023, 0.3429, 0.849], ["O", "4e", 0, 0.5245, 0.25], ["O", "8f", 0.1061, 0.1908, 0.003], ["O", "8f", 0.1068, 0.1918, 0.7028], ["O", "8f", 0.1792, 0.4692, 0.424]], "relaxed_in": "r²SCAN", "starting_structure": "a measured one from the Crystallography Open Database"}, "ground_state": {"method": "r²SCAN", "program": "dft", "energy_above_hull_meV_per_atom": 0, "magnetic_order": "none"}, "notes_on_the_results": {"notes": ["The bands have a gap of 1.54 eV, against a gap of 1.56 eV without spin–orbit coupling.", "Within 0.3 eV of their bottom, the conduction bands have minima at a point near k = (1, 0.42, 0) (2 valleys) and at Γ (one valley, 0.09 eV higher). Here k is in the reciprocal axes of the conventional cell. Valleys with a barrier of under 15 meV between them count as one.", "The undoped values hang on the gap, and the coefficient above all on the assumption that electrons and holes have the same relaxation time. At 900 K they hold only for a perfect crystal, since a real one's defects can outnumber so few carriers. At 300 and 600 K the gap is too wide for the sums to give them."]}, "run_times": {"this_property": ["r²SCAN+SOC single point with band energies, 2 runs (24 atoms, 36 k-points): 37 s (bands at 36 k-points) and 2.0 min (bands at 153 k-points) on 16 vCPUs (AMD EPYC).", "BoltzTraP2, band interpolation and Boltzmann transport (24 atoms, 17 bands, 153 irreducible k-points): 5 s on 4 vCPUs (AMD EPYC).", "BoltzTraP2, band interpolation and search for valleys (24 atoms, 17 bands, 153 irreducible k-points): 2 s on 4 vCPUs (AMD EPYC).", "Together these used 42 vCPU-minutes."]}}